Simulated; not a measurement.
{"material": "amorphous SiO₂/largely crystalline HfO₂ with an oxide layer of 50% Nb and 50% Tm, at 10.9×10¹⁴ cations/cm²", "family": "thinner and thicker dipole layers between amorphous silica and largely crystalline hafnia", "design": {"dopant": "Nb", "codopant": "Tm", "share": 50, "cations": 12}, "added_cations_1e14_per_cm2": {"Nb": 5.44, "Tm": 5.44}, "method": "Learned potentials made this structure. NEP89 quenched the two films, and PET-MAD relaxed them, and then, with every mass set to 25 u, melted the middle of the stack at 5000 K, held it at 3200 K for 4.5 ps, cooled it to 1400 K in 9 ps and then to 100 K, and relaxed it. r²SCAN in our DFT code at 500 eV (PAW, Γ point, dipole correction) then relaxed it for up to 12 steps, towards 0.12 eV/Å. Atoms tagged 0 stayed where the potentials put them, and those tagged 2 moved as one body. The undoped stacks' and crystalline oxides' values were calculated beforehand in our DFT code, with the same PAW files. A threshold shift is the vacuum step of a blank, which is the same stack with a layer of HfO₂, less this stack's. The learned potential is poor for open 4f shells, so it melted Lu in place of Tm, and only the DFT relaxation tells the two apart. There Tm is trivalent, with its 4f electrons held in the core, so their levels are left out of the gap. The blank's layer has as many cations as this one. What HSE06 adds to the blank is taken from a blank with eight. No cell was tested for whether bonds still join the silica to the hafnia.", "check_against_measurements": "At this dose the method failed its check. With La, Al and Y, mean shifts from the blank were 0.37 V off, where predicting no shift gives 0.29, though the three came out in the measured order. From the stack with no layer, which wasn't the check's zero, they were 0.20 V off. The measured values were interpolated or scaled from other doses, and the other elements and quantities are unchecked at this one. No measured shift was compared for Nb. No measured shift was compared for Tm.", "limits": "There is no silicon channel, gate metal or fixed charge, and the layer was put at the interface by hand. The potentials have no explicit long-range electrostatics. PET-MAD's energies favour large dipoles more than r²SCAN's do, so it probably exaggerates differences between layers. The slab's free faces can set its gap. The melt's height is fixed by an assumed volume for each oxide, which the added thickness mostly repeats.", "note": "This is one small glass. Its step scatters from glass to glass by 0.6 to 1.2 V, depending on the layer, so only the mean of many is a prediction. A state's shares are as our DFT code divides it among the atoms, and another division would give other shares.", "caution": "Some of these results are doubtful; see the notes after them.", "zero_of_the_shifts": "The blank only adds HfO₂ to HfO₂, which should shift nothing, yet its vacuum step lies 0.41 ± 0.05 V from that of the stack with no layer, for an unknown cause. So the zero of these shifts is unsure by about that much, and those from the blank were mostly more negative than the measured ones. This layer's mean shift is negative from the blank and positive from the stack with no layer, so the calculation doesn't show which way it moves a threshold.", "threshold_shift_of_all_cells_V": {"mean": -0.107, "standard_error": 0.078, "cells": 128, "mean_from_the_stack_with_no_layer": 0.303}, "r2SCAN": {"vacuum_step_hafnia_less_silica_eV": -2.005, "slab_gap_eV": 3.119, "highest_filled_state_shares": {"Si": 0.03, "O": 0.96, "Hf": 0.0, "Nb": 0.0, "Tm": 0.0}, "lowest_empty_state_shares": {"Si": 0.0, "O": 0.33, "Hf": 0.06, "Nb": 0.6, "Tm": 0.0}, "threshold_shift_V": 0.502, "largest_force_left_eV_per_angstrom": 0.224, "dopants": {"Nb": {"effective_coordination_number": 4.6, "oxygen_bond_angstrom": 1.904, "share_of_its_oxygens_on_Si": 0.12, "share_of_its_oxygens_on_Hf": 0.62}, "Tm": {"effective_coordination_number": 5.22, "oxygen_bond_angstrom": 2.201, "share_of_its_oxygens_on_Si": 0.2, "share_of_its_oxygens_on_Hf": 0.48}}, "Si_O_Si_bridges": 44, "oxygens_on_one_Si": 8, "O_O_bonds": 0}, "structure_from_the_learned_potentials": {"cell_angstrom": [10.5, 10.5, 31.0], "elements": "Si O O Si O O Si O O O O O O O O O O O Si Si O Si O O O O Si Si O O Si O O Si Si O Si O Si Si O O O O Si Si O O O O O O O Si Si O O O Si Si Si O O Si O O O Si O O O Si O O O O Hf O O O O Hf O O O O Hf O O O O O O Hf O Hf O O Hf O O O O Hf Hf Hf Hf Hf O Hf Hf Hf Hf O Hf Hf Hf O Hf O O O O Hf O Hf O O O O O O O O O O Hf O O Hf O Hf O O O O Nb O Tm O O Nb O O O Tm Nb O O Tm O Nb Tm Tm Nb O O O Nb O O O O O O O O O Tm O", "tags": "001001101000110110010000100110111011001001111000011011011100100101110101111211211112112222121222212212221121211121221122111221112212122211222112111111111111111111111111111111111111", "positions_angstrom": [[9.808, 4.388, 6.039], [6.827, 3.411, 7.833], [9.728, 6.82, 12.248], [0.954, 9.727, 6.486], [6.502, 7.398, 5.49], [4.953, 7.074, 9.907], [2.8, 4.402, 9.041], [2.878, 5.903, 8.395], [8.629, 7.368, 9.84], [0.759, 0.532, 5.501], [5.803, 4.938, 6.042], [9.678, 7.114, 7.494], [5.362, 8.283, 12.333], [4.561, 1.89, 11.253], [9.866, 4.404, 7.654], [2.945, 8.363, 9.057], [0.496, 1.695, 11.221], [4.779, 7.23, 7.328], [6.358, 0.833, 6.474], [10.424, 0.191, 10.826], [8.28, 4.0, 5.645], [10.03, 7.358, 5.931], [0.396, 3.266, 5.546], [7.738, 0.859, 7.373], [6.744, 4.636, 10.205], [0.888, 8.255, 5.805], [6.811, 3.658, 6.236], [9.906, 6.707, 10.658], [2.966, 7.77, 11.55], [4.859, 0.7, 7.19], [10.254, 4.034, 9.124], [0.751, 7.425, 10.18], [6.241, 3.478, 12.476], [3.263, 0.778, 7.625], [7.35, 3.355, 9.375], [4.851, 5.697, 11.976], [3.914, 7.117, 8.671], [10.159, 9.804, 7.508], [6.115, 2.039, 11.693], [6.037, 6.415, 6.686], [4.265, 3.652, 8.652], [3.573, 10.417, 13.618], [6.809, 2.059, 10.21], [1.33, 3.747, 8.803], [4.509, 7.2, 11.466], [0.844, 1.93, 6.351], [7.196, 6.24, 7.844], [6.655, 10.052, 5.493], [10.175, 5.834, 5.364], [6.139, 9.936, 14.767], [10.158, 5.169, 10.261], [2.39, 1.992, 6.914], [1.328, 9.874, 10.532], [3.851, 2.534, 9.956], [7.415, 8.677, 5.888], [9.634, 10.077, 12.048], [8.96, 3.131, 9.548], [3.273, 1.203, 9.195], [9.21, 0.554, 8.02], [8.287, 7.394, 8.262], [9.174, 4.023, 14.77], [6.299, 2.237, 5.63], [8.869, 8.301, 5.243], [1.987, 8.414, 10.367], [10.222, 1.77, 7.551], [9.397, 3.309, 13.29], [6.622, 0.966, 12.753], [6.286, 4.929, 11.748], [7.6, 8.695, 7.53], [9.329, 0.342, 9.614], [2.43, 9.941, 7.154], [8.495, 6.593, 13.312], [6.249, 0.283, 22.108], [8.004, 3.262, 15.616], [7.988, 5.45, 20.128], [6.235, 9.071, 25.746], [6.205, 4.246, 20.186], [1.672, 6.906, 16.822], [2.737, 9.074, 25.747], [9.737, 5.582, 22.028], [2.578, 8.09, 21.344], [6.307, 9.489, 20.531], [0.617, 0.204, 20.09], [4.482, 6.668, 23.743], [2.659, 1.019, 18.898], [6.213, 8.053, 21.916], [4.48, 2.67, 25.319], [9.733, 6.632, 25.704], [0.984, 9.393, 23.934], [2.734, 3.819, 25.757], [8.058, 2.952, 19.982], [6.231, 1.377, 25.69], [4.588, 2.34, 15.713], [2.734, 0.008, 24.214], [0.976, 1.422, 23.734], [6.236, 0.008, 24.217], [4.48, 1.418, 23.734], [6.597, 1.269, 17.269], [9.735, 0.012, 24.22], [9.735, 9.076, 25.752], [9.713, 8.177, 22.023], [4.485, 9.391, 23.928], [7.984, 1.421, 23.738], [4.485, 7.924, 25.324], [1.017, 1.566, 21.681], [7.991, 1.729, 21.641], [0.981, 2.67, 25.324], [2.756, 4.207, 20.326], [6.228, 3.819, 25.747], [0.97, 6.856, 21.58], [7.925, 6.811, 21.626], [9.725, 4.228, 20.321], [7.986, 7.924, 25.325], [4.812, 0.381, 20.001], [6.232, 5.259, 24.223], [2.732, 5.26, 24.23], [4.43, 6.933, 21.536], [9.74, 2.811, 21.858], [0.984, 7.926, 25.329], [9.732, 1.38, 25.695], [2.701, 5.596, 22.053], [2.76, 2.826, 21.886], [6.24, 2.82, 21.74], [9.734, 5.262, 24.23], [7.987, 6.67, 23.742], [3.018, 9.709, 20.004], [9.727, 0.278, 22.14], [4.416, 2.985, 19.985], [7.984, 4.144, 23.937], [7.988, 9.393, 23.932], [0.246, 8.057, 19.838], [2.734, 6.631, 25.7], [8.063, 0.232, 20.226], [2.73, 1.377, 25.685], [0.983, 4.146, 23.942], [6.237, 6.629, 25.695], [10.288, 0.246, 16.009], [2.774, 0.267, 21.888], [4.479, 4.142, 23.932], [7.982, 2.673, 25.324], [9.731, 3.821, 25.756], [4.5, 1.699, 21.601], [4.434, 5.517, 20.104], [0.98, 6.673, 23.746], [9.863, 6.188, 17.832], [7.367, 5.87, 12.416], [0.542, 2.384, 12.989], [1.406, 9.464, 15.535], [8.058, 9.923, 13.334], [3.969, 7.886, 15.176], [8.014, 8.307, 20.114], [4.764, 9.118, 13.961], [4.645, 8.398, 19.97], [2.337, 3.618, 18.193], [8.001, 7.967, 13.893], [2.873, 1.494, 14.892], [1.059, 1.916, 18.382], [9.846, 1.126, 17.793], [1.455, 1.592, 16.549], [4.706, 2.052, 17.872], [1.03, 5.466, 20.077], [0.299, 7.709, 17.908], [6.552, 1.615, 15.182], [0.921, 4.838, 17.08], [2.822, 8.819, 16.447], [0.617, 0.991, 14.153], [2.161, 3.008, 13.46], [2.948, 3.782, 10.587], [9.586, 9.478, 20.637], [2.236, 8.827, 18.324], [3.794, 10.339, 16.578], [0.118, 3.879, 15.462], [8.617, 0.497, 15.048], [9.838, 9.008, 17.055], [1.015, 2.894, 20.182], [6.191, 3.73, 18.274], [6.216, 5.569, 22.029], [8.881, 5.591, 14.523], [8.059, 2.7, 17.781], [10.101, 3.601, 18.33]]}, "structure_after_r2SCAN": {"cell_angstrom": [10.5, 10.5, 31.0], "elements": "Si O O Si O O Si O O O O O O O O O O O Si Si O Si O O O O Si Si O O Si O O Si Si O Si O Si Si O O O O Si Si O O O O O O O Si Si O O O Si Si Si O O Si O O O Si O O O Si O O O O Hf O O O O Hf O O O O Hf O O O O O O Hf O Hf O O Hf O O O O Hf Hf Hf Hf Hf O Hf Hf Hf Hf O Hf Hf Hf O Hf O O O O Hf O Hf O O O O O O O O O O Hf O O Hf O Hf O O O O Nb O Tm O O Nb O O O Tm Nb O O Tm O Nb Tm Tm Nb O O O Nb O O O O O O O O O Tm O", "tags": "001001101000110110010000100110111011001001111000011011011100100101110101111211211112112222121222212212221121211121221122111221112212122211222112111111111111111111111111111111111111", "positions_angstrom": [[9.808, 4.388, 6.039], [6.827, 3.411, 7.833], [9.679, 6.919, 12.23], [0.954, 9.727, 6.486], [6.502, 7.398, 5.49], [4.922, 7.1, 9.938], [2.808, 4.402, 9.04], [2.878, 5.903, 8.395], [8.589, 7.378, 9.84], [0.759, 0.532, 5.501], [5.803, 4.938, 6.042], [9.678, 7.114, 7.494], [5.261, 8.278, 12.411], [4.608, 1.886, 11.237], [9.866, 4.404, 7.654], [2.94, 8.368, 9.022], [0.548, 1.808, 11.183], [4.779, 7.23, 7.328], [6.358, 0.833, 6.474], [10.514, 0.278, 10.803], [8.28, 4.0, 5.645], [10.03, 7.358, 5.931], [0.396, 3.266, 5.546], [7.738, 0.859, 7.373], [6.66, 4.642, 10.181], [0.888, 8.255, 5.805], [6.811, 3.658, 6.236], [9.896, 6.787, 10.645], [2.898, 7.767, 11.515], [4.859, 0.7, 7.19], [10.265, 4.098, 9.133], [0.68, 7.584, 10.148], [6.24, 3.491, 12.464], [3.263, 0.778, 7.625], [7.348, 3.391, 9.371], [4.788, 5.697, 11.986], [3.914, 7.117, 8.671], [10.159, 9.804, 7.508], [6.168, 2.046, 11.674], [6.037, 6.415, 6.686], [4.265, 3.652, 8.652], [3.892, 10.559, 13.797], [6.847, 2.073, 10.191], [1.33, 3.767, 8.815], [4.448, 7.218, 11.498], [0.844, 1.93, 6.351], [7.196, 6.24, 7.844], [6.655, 10.052, 5.493], [10.175, 5.834, 5.364], [6.414, 10.119, 14.892], [10.228, 5.257, 10.258], [2.39, 1.992, 6.914], [1.418, 9.98, 10.479], [3.867, 2.531, 9.952], [7.415, 8.677, 5.888], [9.805, 10.144, 12.064], [8.958, 3.233, 9.593], [3.288, 1.204, 9.194], [9.21, 0.554, 8.02], [8.287, 7.394, 8.262], [9.272, 4.319, 14.768], [6.299, 2.237, 5.63], [8.869, 8.301, 5.243], [1.986, 8.476, 10.328], [10.222, 1.77, 7.551], [9.574, 3.556, 13.323], [6.76, 0.993, 12.714], [6.224, 4.945, 11.725], [7.6, 8.695, 7.53], [9.375, 0.388, 9.623], [2.43, 9.941, 7.154], [8.382, 6.734, 13.216], [6.32, 0.758, 22.242], [8.164, 3.506, 15.649], [8.048, 5.864, 20.256], [6.31, 9.567, 25.887], [6.274, 4.67, 20.259], [1.852, 7.449, 16.936], [2.812, 9.57, 25.889], [9.802, 6.05, 22.151], [2.639, 8.544, 21.512], [6.382, 9.923, 20.693], [0.855, 0.34, 20.494], [4.556, 7.164, 23.885], [2.599, 1.474, 19.024], [6.282, 8.513, 22.095], [4.554, 3.166, 25.461], [9.808, 7.128, 25.846], [1.058, 9.889, 24.076], [2.808, 4.315, 25.898], [8.216, 3.358, 20.08], [6.306, 1.873, 25.832], [4.735, 2.355, 15.875], [2.808, 0.504, 24.356], [1.05, 1.918, 23.876], [6.31, 0.504, 24.359], [4.554, 1.914, 23.875], [6.879, 1.6, 17.408], [9.809, 0.508, 24.362], [9.81, 9.572, 25.894], [9.784, 8.644, 22.251], [4.559, 9.887, 24.07], [8.058, 1.917, 23.88], [4.56, 8.42, 25.466], [1.106, 1.991, 21.802], [8.099, 2.187, 21.762], [1.056, 3.166, 25.466], [2.84, 4.67, 20.477], [6.303, 4.315, 25.889], [1.046, 7.304, 21.718], [7.976, 7.232, 21.759], [9.83, 4.668, 20.452], [8.061, 8.42, 25.466], [4.885, 0.849, 20.121], [6.306, 5.755, 24.365], [2.807, 5.756, 24.371], [4.509, 7.392, 21.683], [9.845, 3.282, 22.005], [1.059, 8.422, 25.471], [9.806, 1.876, 25.836], [2.783, 6.055, 22.193], [2.824, 3.294, 22.013], [6.335, 3.285, 21.814], [9.808, 5.758, 24.372], [8.062, 7.166, 23.884], [3.062, 10.165, 20.18], [9.768, 0.782, 22.296], [4.457, 3.414, 20.083], [8.059, 4.64, 24.079], [8.062, 9.889, 24.073], [0.212, 8.389, 19.992], [2.808, 7.127, 25.842], [8.175, 0.649, 20.386], [2.804, 1.873, 25.827], [1.057, 4.642, 24.084], [6.311, 7.125, 25.836], [10.547, 0.749, 16.096], [2.916, 0.754, 22.065], [4.554, 4.638, 24.074], [8.056, 3.169, 25.466], [9.806, 4.317, 25.898], [4.584, 2.166, 21.729], [4.529, 5.955, 20.25], [1.054, 7.169, 23.888], [9.983, 6.751, 17.781], [7.327, 5.896, 12.346], [0.684, 2.622, 12.892], [1.972, 10.243, 15.843], [8.276, 10.12, 13.424], [4.218, 8.253, 15.462], [8.067, 8.718, 20.3], [5.059, 9.228, 14.078], [4.711, 8.843, 20.172], [2.418, 4.236, 18.288], [7.796, 8.124, 13.692], [3.017, 1.757, 14.831], [1.284, 2.604, 18.326], [10.092, 1.685, 17.84], [1.674, 2.232, 16.501], [4.942, 2.198, 18.048], [1.116, 5.894, 20.234], [0.446, 8.236, 18.054], [6.754, 1.768, 15.323], [0.99, 5.41, 17.074], [3.152, 9.203, 16.795], [0.775, 1.274, 14.114], [2.314, 3.224, 13.368], [2.955, 3.769, 10.588], [9.671, 9.887, 20.861], [2.28, 9.167, 18.599], [4.308, 10.436, 17.407], [0.196, 4.369, 15.499], [8.864, 0.783, 15.12], [10.112, 9.548, 17.098], [1.067, 3.282, 20.27], [6.312, 4.044, 18.394], [6.284, 6.028, 22.173], [8.785, 5.833, 14.492], [8.238, 3.153, 17.87], [10.218, 4.182, 18.404]]}, "notes_on_the_results": {"known_limit": "Where our DFT code holds a lanthanide's 4f shell in the core, it uses pslibrary's PAW files with an added f projector. That projector was set by agreement with VASP, so a repeat in VASP isn't wholly independent. "}, "run_times": ["melt and quench of 2 cells with the learned potential PET-MAD, 64 runs (180 atoms): 2,581 to 5,042 s each on 4 vCPUs (AMD EPYC, Intel Xeon).", "r²SCAN relaxation in our DFT code, 128 runs (180 atoms): 157 to 736 s each on 16 vCPUs (AMD EPYC, Intel Xeon).", "HSE06 single point in our DFT code, 4 runs (180 atoms): 952 to 1,019 s each on 16 vCPUs (AMD EPYC)."]}